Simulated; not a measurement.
{"formula": "KBi4F13", "space_group": "I-4", "property": "refractive index and optical absorption", "method": {"name": "r²SCAN with spin–orbit coupling, by independent particles, with the shift that would give HSE06's gap without the coupling, and without excitons, local fields or phonons", "program": "dft", "known_error": "In our tests it missed 15 measured gaps of compounds of Tl, Pb or Bi by 0.4 eV on average, mostly too low, and eight refractive indices were 4% too high."}, "notes": ["Each transition is smeared by 0.1 eV, which limits how well an onset is placed.", "The remaining notes are on the crystal's structure and ground state.", "Without spin–orbit coupling, the gap in r²SCAN of a compound of Pb, Bi or Po can be far wider than the real one, as it is in PbTe and Bi₂Te₃.", "With spin–orbit coupling a gap in r²SCAN is usually too narrow, so it needn't be nearer the real one than the gap without."], "structure": {"cell": {"a": 9.131, "c": 6.227}, "sites": [["K", "2a", 0, 0, 0], ["Bi", "8g", 0.0552, 0.2998, 0.5072], ["F", "2c", 0, 0.5, 0.25], ["F", "8g", 0.0636, 0.3579, 0.893], ["F", "8g", 0.0879, 0.8561, 0.6723], ["F", "8g", 0.118, 0.7664, 0.2759]], "relaxed_in": "r²SCAN", "starting_structure": "a guess, made by putting other elements into another crystal's structure, and relaxing or resizing it with learned potentials"}, "values": {"refractive_index_at_long_wavelengths": 1.78, "electronic_permittivity": 3.18, "refractive_index_at_589_nm": 1.81, "refractive_index_at_589_nm_by_polarisation": {"across c": 1.81, "along c": 1.82}, "birefringence_at_long_wavelengths": 0.004, "birefringence_at_589_nm": 0.005, "abbe_number": 37, "onset_of_direct_absorption_at_1_per_μm_eV": 5.99, "onset_above_band_gap_eV": 0.19, "onset_of_direct_absorption_at_10_per_μm_eV": 6.08, "direct_absorption_at_589_nm_per_μm": 0, "efficiency_of_an_ideal_solar_cell_0.5_μm_thick_by_direct_absorption_percent": 0.0}, "ground_state": {"method": "r²SCAN", "program": "dft", "energy_above_hull_meV_per_atom": 0, "magnetic_order": "none"}, "notes_on_the_results": {"notes": ["Every transition is moved up by 0.90 eV, which without the coupling would make the least direct gap 6.81 eV, as in HSE06. The coupling narrows r²SCAN's least direct gap by 0.82 eV, to 5.09 eV, which the shift makes 5.99 eV. It narrows r²SCAN's band gap by 0.80 eV, and the same change turns the 6.60 eV in HSE06 into 5.80 eV.", "Up to 13 eV, the mean ε₂, smoothed by 0.1 eV, has peaks of 6.7 at 6.6 eV, 4.2 at 8.7 eV and 3.9 at 10.0 eV.", "Without the coupling, by the same functional and shift, absorption would reach 1 per μm at 6.81 eV, which is 0.21 eV above its band gap of 6.60 eV; the index at 589 nm would be 1.77; the Abbe number would be 45.3; a film's efficiency would be 0.0%."]}, "run_times": {"this_property": ["HSE06 single point with band energies (18 atoms, 3×3×3 k-mesh, bands at 6 k-points): 50 s on 16 vCPUs (Intel Xeon).", "r²SCAN+SOC single point with band energies (18 atoms, 32 k-points, with a search for the band edges over many further k-points): 26 s on 16 vCPUs (Intel Xeon).", "r²SCAN+SOC single point with independent-particle optics (18 atoms, 5×5×5 k-mesh, 15×15×15 k-mesh for the optics, 280 bands): 30 min on 16 vCPUs (Intel Xeon).", "r²SCAN single point with independent-particle optics (18 atoms, 5×5×5 k-mesh, 15×15×15 k-mesh for the optics, 140 bands): 4.2 min on 16 vCPUs (Intel Xeon).", "r²SCAN single point with independent-particle optics (18 atoms, 81 k-points, 140 bands, k·p interpolation between the k-points): 97 s on 4 vCPUs (Intel Xeon).", "Together these used 9.6 vCPU-hours."]}}